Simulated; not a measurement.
{"formula": "CdSnSbP", "space_group": "I2_12_12_1", "property": "a calculation that gave no result", "of": {"calculation": "an absorption spectrum with spin–orbit coupling", "settings": {"gap": "HSE06", "wavelength": 589, "thickness": 500}}, "method": {"name": "an absorption spectrum with spin–orbit coupling, for the crystal as relaxed in r²SCAN+rVV10", "program": "dft"}, "notes": ["The remaining notes are on the crystal's structure and ground state.", "The ground state's two gaps alone don't show whether spin–orbit coupling has inverted the bands."], "caution": "The crystal's structure or ground state is in some doubt; see the notes after the results.", "structure": {"cell": {"a": 6.127, "b": 6.264, "c": 12.297}, "sites": [["Cd", "4c", 0, 0.25, 0.1033], ["Sn", "4c", 0, 0.25, 0.6175], ["Sb", "4a", 0.2352, 0, 0.25], ["P", "4b", 0.25, 0.5161, 0]], "relaxed_in": "r²SCAN+rVV10", "starting_structure": "a calculated one from the Open Quantum Materials Database"}, "ground_state": {"method": "r²SCAN+rVV10", "program": "dft", "energy_above_hull_meV_per_atom": 44, "magnetic_order": "none"}, "notes_on_the_results": {"notes": ["With spin–orbit coupling r²SCAN's bands have no gap, against 0.10 eV without it, and a metal's spectrum with the coupling hasn't been set up here.", "The remaining notes are on the crystal's structure and ground state.", "In r²SCAN+rVV10, a gap as narrow as this crystal's is often half the real one, or less."]}, "run_times": {"this_calculation": ["r²SCAN single point, 2 runs (8 atoms): 5 s (36 k-points) and 14 s (180 k-points) on 4 vCPUs (AMD EPYC).", "r²SCAN single point with band energies, 3 runs (8 atoms, 96 k-points): from 12 s (bands at 4 k-points) to 27 s (bands at 95 k-points) on 4 vCPUs (AMD EPYC), summing to 51 s.", "r²SCAN+SOC single point with band energies (8 atoms, 72 k-points, with a search for the band edges): 91 s on 16 vCPUs (AMD EPYC).", "Together these used 29 vCPU-minutes."]}}